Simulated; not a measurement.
{"formula": "RhPdIn2", "space_group": "P4/mmm", "property": "electric field gradients and quadrupole couplings", "method": {"name": "r²SCAN", "program": "our DFT code", "known_error": "In our tests on 74 crystals, 83 quadrupole couplings of various elements lay typically 10% from the measured ones, and within 25% four times in five, though small ones can be far off."}, "notes": ["The gradients are for atoms at rest. Vzz is the tensor's principal value of largest size. A coupling is the size of eQVzz/h, for the isotope's tabulated quadrupole moment Q (Stone, IAEA, INDC(NDS)-0833, 2021).", "Spin–orbit coupling is left out, which can move the gradients at and beside In. In our tests it moved some heavy elements' by next to nothing, and Bi's in Bi₂Se₃ by over half.", "The gradient at Pd is what is left of large parts that cancel. In our repeats of gradients over 0.3 × 10²¹ V/m² that passed our other checks, our DFT code's and VASP's sizes differed by over a quarter at 3 of 36 sites of Pd and 12 of 55 of Pt."], "caution": "Some of these results are doubtful; see the notes after them.", "structure": {"cell": {"a": 3.155, "c": 6.813}, "sites": [["Rh", "1a", 0, 0, 0], ["Pd", "1b", 0, 0, 0.5], ["In", "2h", 0.5, 0.5, 0.2442]], "relaxed_in": "r²SCAN", "starting_structure": "a calculated one from the Alexandria database"}, "values": {"sites": {"Rh": {"Vzz_1e21_V_per_m2": 1.69, "asymmetry": 0.0}, "Pd": {"Vzz_1e21_V_per_m2": 1.31, "asymmetry": 0.0, "isotope": "105Pd", "quadrupole_coupling_size_MHz": 20.9, "highest_NQR_line_MHz": 6.27}, "In": {"Vzz_1e21_V_per_m2": -1.6, "asymmetry": 0.0, "Vzz_axis": "along c", "isotope": "115In", "quadrupole_coupling_size_MHz": 29.9, "highest_NQR_line_MHz": 4.98}}}, "ground_state": {"method": "r²SCAN", "program": "our DFT code", "energy_above_hull_meV_per_atom": 17, "magnetic_order": "none"}, "notes_on_the_results": {"notes": ["By Löwdin's projections, In's p orbital along the axis of Vzz holds 0.73 electrons, and the two across it 0.70 each on average. These counts move charge from anions to cations, so they compare only between sites with like neighbours, and to about 0.03 electron. In our tests an imbalance of under 0.2 electron followed the gradient poorly.", "At Rh and Pd, a coarser mesh of k-points may change the gradient by up to a quarter, or by 0.04 × 10²¹ V/m² where it is small."]}, "run_times": {"this_property": ["Our DFT code, r²SCAN single point with electric field gradients (4 atoms, 14,872 k-points): 16 s on 16 vCPUs (AMD EPYC).", "Our DFT code, r²SCAN single point with electric field gradients (4 atoms, 5,776 k-points): 20 s on 4 vCPUs (AMD EPYC).", "Our DFT code, r²SCAN single point (4 atoms, 3,072 k-points): 25 s on 4 vCPUs (AMD EPYC).", "Together these used 7.3 vCPU-minutes."]}}